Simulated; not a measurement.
{"formula": "Sc4Os7Ge6", "space_group": "Im-3m", "property": "relaxed structure and formation energy", "method": {"name": "r²SCAN", "program": "dft", "known_error": "On alloys and other crystals with few anions or none in our tests, it missed measured formation enthalpies by 0.05 eV per atom and volumes by 1.5% on average. Its competing phases and elements may have used any of our builds. Put on one zero, their energies agreed within 0.13 meV per atom in nine of ten, but about one magnetic run in fifty ended in another state."}, "notes": ["A learned potential took the relaxation's first steps, and DFT finished it. No distortion of lower symmetry was looked for, except any that an order of spins or orbitals brings, so the crystal may be unstable against one.", "The values with spin–orbit coupling rest on a further run, with no atom moved and the spins started along c. All the others leave it out.", "The hull is built from a list of measured and predicted phases of these elements, in the same method. Most of those were relaxed by a learned potential and then loosely by DFT, which in a few left the potential's cell as it was.", "In our tests the cohesive energies of 22 transition metals missed by 0.4 eV per atom on average, and a compound carries its elements' errors in proportion.", "The states at the Fermi level are averaged over about 0.1 eV.", "A label such as Os1 counts that element's sites, in the structure's order.", "The formation energy is relative to hcp Sc (ferromagnetic in r²SCAN, unlike the real metal; the moments lower that metal by about 40 meV per Sc atom), hcp Os and diamond Ge.", "Our list of phases has no other structure of this formula, so none was compared."], "caution": "Some of these results are doubtful; see the notes after them.", "values": {"formation_energy_eV_per_atom": -0.478, "energy_above_hull_meV_per_atom": 29, "cohesive_energy_eV_per_atom": 6.14, "band_gap_eV": 0.0, "states_at_fermi_level_per_eV_per_atom": 0.87, "unenhanced_sommerfeld_coefficient_mJ_per_K2_per_mol_of_atoms": 2.04, "density_g_per_cm3": 12.02, "volume_Å3_per_atom": 15.82, "magnetic_order": "ferromagnetic", "kind_of_order_is_decided_in_this_method": false, "net_moment_μB_per_formula_unit": 1.2, "formation_energy_with_spin_orbit_eV_per_atom": -0.482, "band_gap_with_spin_orbit_eV": 0.0, "dimensions_of_bonding": 3, "is_polar": false, "nearest_neighbours_Å": {"Os–Ge": 2.49, "Sc–Os": 2.88}, "neighbours": {"Sc": "6 Os at 2.88 Å and 6 Ge at 2.91 Å [distorted cuboctahedron]", "Os1": "6 Ge at 2.49 Å [octahedron]", "Os2": "4 Ge at 2.57 Å, 4 Os at 2.88 Å and 4 Sc at 2.88 Å [cuboctahedron]", "Ge": "5 Os (1 at 2.49 and 4 at 2.57 Å) and 4 Sc at 2.91 Å"}, "shortest_distances_of_other_pairs_Å": {"Ge–Ge": 3.15}, "lowest_mixture_of_other_formulas": [{"formula": "ScOsGe2", "space_group": "Pbam", "share_of_atoms": 0.471, "formation_energy_eV_per_atom": -0.555, "structure_is_from": "the Materials Project"}, {"formula": "ScOsGe", "space_group": "P-62m", "share_of_atoms": 0.353, "formation_energy_eV_per_atom": -0.695, "structure_is_from": "the Materials Project"}, {"formula": "Os", "share_of_atoms": 0.176}], "energy_above_that_mixture_meV_per_atom": 29}, "structure": {"cell": {"a": 8.132}, "sites": [["Sc", "8c", 0.25, 0.25, 0.25], ["Os", "2a", 0, 0, 0], ["Os", "12d", 0.25, 0, 0.5], ["Ge", "12e", 0.3063, 0, 0]], "relaxed_in": "r²SCAN", "before_relaxation": {"source": "a calculated one from the Materials Project", "space_group": "Im-3m", "cell": {"a": 8.181}, "sites": [["Sc", "8c", 0.25, 0.25, 0.25], ["Os", "2a", 0, 0, 0], ["Os", "12d", 0.25, 0, 0.5], ["Ge", "12e", 0.3057, 0, 0]]}}, "notes_on_the_results": {"notes": ["The relaxed crystal is itself among the listed phases, one from the Materials Project, and the Materials Project or the COD lists a sample in its space group.", "The magnetic order is undecided, since the lowest states are too close to rank with confidence. DFT often gives a metal weak moments that the real one lacks, so this one's may not be real.", "Its states at the Fermi level have no value with spin–orbit coupling, since the ground state and the further runs with it and without it don't all have the same net moment, which may or may not be the coupling's doing.", "The moments vanish in a run with spin–orbit coupling, so the magnetic order that is given may exist only without it."]}, "run_times": {"relaxation_and_ground_state": ["r²SCAN single point, 5 runs (17 atoms): from 8 s (32 k-points, spin-polarised) to 58 s (7×7×7 k-mesh, spin-polarised) on 4 vCPUs, summing to 2.0 min.", "r²SCAN single point, 8 runs (spin-polarised, light settings): from 13 s to 51 s (both of those: 17 atoms, 6×6×6 k-mesh) on 16 vCPUs, summing to 4.0 min.", "r²SCAN relaxation (17 atoms, 6×6×6 k-mesh, spin-polarised, 3 steps): 15 s on 16 vCPUs (AMD EPYC).", "r²SCAN single point with band energies (17 atoms, 7×7×7 k-mesh, bands at 50 k-points, spin-polarised): 52 s on 4 vCPUs (Intel Xeon Platinum 8488C).", "r²SCAN single point with density of states (17 atoms, 4×4×4 k-mesh, 8×8×8 k-mesh for the density of states, spin-polarised): 25 s on 4 vCPUs (AMD EPYC 9R45).", "r²SCAN+SOC single point with density of states (17 atoms, 4×4×4 k-mesh, 8×8×8 k-mesh for the density of states): 6.5 min on 4 vCPUs (Intel Xeon Platinum 8124M).", "Together these used 1.8 vCPU-hours."]}}